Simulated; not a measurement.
{"formula": "MoSe4Cl", "space_group": "P-1", "property": "electric field gradients and quadrupole couplings", "method": {"name": "r²SCAN+rVV10", "program": "dft", "known_error": "In our tests on 74 crystals, 83 quadrupole couplings of various elements lay typically 10% from the measured ones, and within 25% four times in five, though small ones can be far off."}, "notes": ["The gradients are for atoms at rest. Vzz is the tensor's principal value of largest size. A coupling is the size of eQVzz/h, for the isotope's tabulated quadrupole moment Q (Stone, IAEA, INDC(NDS)-0833, 2021). A site's number counts its element's sites in the structure's order.", "The remaining notes are on the crystal's structure and ground state.", "The gap in r²SCAN+rVV10 is typically 20 to 30% too narrow, by our tests."], "structure": {"cell": {"a": 6.385, "b": 7.453, "c": 8.005, "alpha": 56.06, "beta": 66.56, "gamma": 76.22}, "sites": [["Mo", "2i", 0.2205, 0.0012, 0], ["Se", "2i", 0.0198, 0.6595, 0.1537], ["Se", "2i", 0.1303, 0.131, 0.6671], ["Se", "2i", 0.3933, 0.2042, 0.104], ["Se", "2i", 0.4567, 0.7113, 0.2457], ["Cl", "2i", 0.2566, 0.8087, 0.6084]], "relaxed_in": "r²SCAN+rVV10", "starting_structure": "a calculated one from the Open Quantum Materials Database"}, "values": {"sites": {"Mo": {"Vzz_1e21_V_per_m2": 2.43, "asymmetry": 0.78, "isotope": "95Mo", "quadrupole_coupling_size_MHz": 1.29, "highest_NQR_line_MHz": 0.355}, "Se1": {"Vzz_1e21_V_per_m2": 17.5, "asymmetry": 0.08}, "Se2": {"Vzz_1e21_V_per_m2": 48.2, "asymmetry": 0.01}, "Se3": {"Vzz_1e21_V_per_m2": 30.9, "asymmetry": 0.2}, "Se4": {"Vzz_1e21_V_per_m2": 35.7, "asymmetry": 0.08}, "Cl": {"Vzz_1e21_V_per_m2": 14.1, "asymmetry": 0.26, "Vzz_axis": "towards a neighbouring Se", "isotope": "35Cl", "quadrupole_coupling_size_MHz": 27.8, "highest_NQR_line_MHz": 14.1}}}, "ground_state": {"method": "r²SCAN+rVV10", "program": "dft", "energy_above_hull_meV_per_atom": 18, "magnetic_order": "none"}, "notes_on_the_results": {"notes": ["By Löwdin's projections, Cl's p orbital along the axis of Vzz holds 1.65 electrons, and the two across it 1.93 each on average. These counts move charge from anions to cations, so they compare only between sites with like neighbours, and to about 0.03 electron. In our tests such counts followed large changes of a gradient, but not always those of about 10%."]}, "run_times": {"this_property": ["r²SCAN+rVV10 single point with electric field gradients (12 atoms, 150 k-points): 25 s on 16 vCPUs (Intel Xeon).", "r²SCAN+rVV10 single point (12 atoms, 150 k-points): 24 s on 16 vCPUs (Intel Xeon).", "Together these used 13 vCPU-minutes."]}}